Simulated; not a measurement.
{"material": "amorphous Al₀.₅Hf₀.₅O₁.₂₇N₀.₃₂ on GaN", "family": "amorphous insulators on GaN and silicon carbide", "design": {"channel": "GaN", "host": "Al", "guest": "Hf", "share": 0.5, "nitrogen": 0.2}, "what": "one periodic stack of amorphous Al₀.₅Hf₀.₅O₁.₂₇N₀.₃₂ and GaN(0001), with two interfaces", "formula": "Al23Ga120Hf23H18N137O64", "method": "Quenched from the melt with the learned potential PET-MAD, and partly relaxed in r²SCAN with the channel's inner planes held. The barriers use this stack's line-up, HSE06 edges for the channel, and dielectric-dependent PBE0 edges for the vibrating glass. The channel is two mirrored halves, whose backs are capped with hydrogen and face each other across a gap.", "check_against_measurements": {"summary": "Barriers for holes were compared with 18 photoemission values from three groups, mostly of simple oxides on GaN. A change of insulator within one group's values was 0.63 eV off, against 1.03 eV for predicting no change, but among the metal oxides alone it was hardly better than predicting no change. Barriers for electrons failed the same check (1.6 eV off, no better than no change), and oxynitrides, the interface's own dipole and the other properties are unchecked.", "properties": {"barrier for holes": {"bar": "missed, with an error in a change of 0.63 eV, where 0.5 was allowed and predicting no change gives 1.03", "least_change_taken_as_resolved": "0.65 eV"}}, "failed": {"barrier for electrons": "an error in a change of 1.63 eV, against a bar of 0.50 and 1.60 for predicting no change"}}, "known_limit": "Against 12 measured cases on GaN and SiC, ten of this method's conduction edges were within about 0.8 eV, as often high as low. MgO's was about 3 eV too low, and that of an oxide of Al and Ti 1.5 eV too high. So a change in the barrier for electrons between insulators was no better than predicting none.", "caveats": ["By our own rule, a cell is partly crystallised if its cations' strongest Bragg peak is over half a perfect crystal's. Glassy ones have 0.15 to 0.4 of it, and some lie between.", "The hybrid's gaps of these glasses can miss those of real films by about 2 eV either way. Silica's is 9.9 eV against a measured 8.9 (Afanas'ev and Stesmans, 2000), and MgO's barriers on GaN are 2.3 eV for holes and 0.1 for electrons, against a measured 1.2 and 2.8 (Supardan and colleagues, 2019)."], "against_photoemission": "This very pair wasn't compared. In the check's Al₂O₃ on GaN, the insulator's conduction edge over the channel's valence edge is 0.13 eV above the median of 3 series of measurements (whose values span 0.8 eV), and the barrier for holes is within 0.1 eV of the median of 2 series of measurements (whose values span 0.8 eV). In the check's Al₀.₆₄Ti₀.₃₆O₁.₆₈ on GaN, the insulator's conduction edge over the channel's valence edge is 1.55 eV above one group's measured value, and the barrier for holes is 0.66 eV above one group's measured value. In the check's HfO₂ on GaN, the barrier for holes is 0.31 eV above the median of 2 series of measurements (whose values span 1.3 eV). Nitrogen moves the valence edge, and this design may miss by another amount.", "quench_ps": 13.8, "partly_crystallised": false, "strongest_bragg_peak_of_the_cations": 0.308, "barriers_ev": {"electrons": 2.1, "holes": 0.258}, "r2scan_gap_at_one_k_point_ev": 1.799, "largest_force_left_ev_angstrom": 0.08, "structure_from_learned_potential": {"lattice_angstrom": [[9.567, 5.524, 0.0], [-9.567, 5.524, 0.0], [0.0, 0.0, 45.982]], "sites_fractional": [["Ga", 0.9947, 0.5012, 0.6082], ["Ga", 0.1632, 0.8329, 0.6118], ["Ga", 0.9993, 0.9985, 0.6092], ["Ga", 0.1655, 0.3347, 0.6072], ["Ga", 0.3322, 0.668, 0.6118], ["Ga", 0.3313, 0.1714, 0.6089], ["Ga", 0.4977, 0.4997, 0.6108], ["Ga", 0.6674, 0.8399, 0.6076], ["Ga", 0.4999, 0.0022, 0.6086], ["Ga", 0.6614, 0.3355, 0.6104], ["Ga", 0.8318, 0.6713, 0.6126], ["Ga", 0.8355, 0.1722, 0.6099], ["N", 0.1654, 0.6676, 0.5966], ["N", 0.3314, 0.0023, 0.5971], ["N", 0.1645, 0.1657, 0.595], ["N", 0.3338, 0.5026, 0.5962], ["N", 0.497, 0.8347, 0.5955], ["N", 0.4973, 0.3355, 0.5957], ["N", 0.6643, 0.6688, 0.5971], ["N", 0.8359, 0.0056, 0.596], ["N", 0.6675, 0.1712, 0.5966], ["N", 0.8276, 0.5024, 0.5963], ["N", 0.9983, 0.8322, 0.596], ["N", 0.9978, 0.336, 0.5952], ["Ga", 0.1671, 0.6672, 0.554], ["Ga", 0.3325, 0.9998, 0.554], ["Ga", 0.1663, 0.166, 0.553], ["Ga", 0.3342, 0.5011, 0.5537], ["Ga", 0.4988, 0.8329, 0.5533], ["Ga", 0.5, 0.3339, 0.5534], ["Ga", 0.6669, 0.6663, 0.5541], ["Ga", 0.8343, 0.0011, 0.5533], ["Ga", 0.6672, 0.1678, 0.5537], ["Ga", 0.8323, 0.5008, 0.5539], ["Ga", 0.9998, 0.8325, 0.5539], ["Ga", 0.9994, 0.3335, 0.553], ["N", 0.0, 0.5, 0.5398], ["N", 0.1667, 0.8333, 0.5398], ["N", 0.0, 0.0, 0.5398], ["N", 0.1667, 0.3333, 0.5398], ["N", 0.3333, 0.6667, 0.5398], ["N", 0.3333, 0.1667, 0.5398], ["N", 0.5, 0.5, 0.5398], ["N", 0.6667, 0.8333, 0.5398], ["N", 0.5, 0.0, 0.5398], ["N", 0.6667, 0.3333, 0.5398], ["N", 0.8333, 0.6667, 0.5398], ["N", 0.8333, 0.1667, 0.5398], ["Ga", 0.0, 0.5, 0.4972], ["Ga", 0.1667, 0.8333, 0.4972], ["Ga", 0.0, 0.0, 0.4972], ["Ga", 0.1667, 0.3333, 0.4972], ["Ga", 0.3333, 0.6667, 0.4972], ["Ga", 0.3333, 0.1667, 0.4972], ["Ga", 0.5, 0.5, 0.4972], ["Ga", 0.6667, 0.8333, 0.4972], ["Ga", 0.5, 0.0, 0.4972], ["Ga", 0.6667, 0.3333, 0.4972], ["Ga", 0.8333, 0.6667, 0.4972], ["Ga", 0.8333, 0.1667, 0.4972], ["N", 0.1667, 0.6667, 0.4833], ["N", 0.3333, 1.0, 0.4833], ["N", 0.1667, 0.1667, 0.4833], ["N", 0.3333, 0.5, 0.4833], ["N", 0.5, 0.8333, 0.4833], ["N", 0.5, 0.3333, 0.4833], ["N", 0.6667, 0.6667, 0.4833], ["N", 0.8333, 1.0, 0.4833], ["N", 0.6667, 0.1667, 0.4833], ["N", 0.8333, 0.5, 0.4833], ["N", 0.0, 0.8333, 0.4833], ["N", 1.0, 0.3333, 0.4833], ["Ga", 0.1667, 0.6667, 0.4407], ["Ga", 0.3333, 1.0, 0.4407], ["Ga", 0.1667, 0.1667, 0.4407], ["Ga", 0.3333, 0.5, 0.4407], ["Ga", 0.5, 0.8333, 0.4407], ["Ga", 0.5, 0.3333, 0.4407], ["Ga", 0.6667, 0.6667, 0.4407], ["Ga", 0.8333, 1.0, 0.4407], ["Ga", 0.6667, 0.1667, 0.4407], ["Ga", 0.8333, 0.5, 0.4407], ["Ga", 0.0, 0.8333, 0.4407], ["Ga", 1.0, 0.3333, 0.4407], ["N", 0.0, 0.5, 0.4268], ["N", 0.1667, 0.8333, 0.4268], ["N", 0.0, 0.0, 0.4268], ["N", 0.1667, 0.3333, 0.4268], ["N", 0.3333, 0.6667, 0.4268], ["N", 0.3333, 0.1667, 0.4268], ["N", 0.5, 0.5, 0.4268], ["N", 0.6667, 0.8333, 0.4268], ["N", 0.5, 0.0, 0.4268], ["N", 0.6667, 0.3333, 0.4268], ["N", 0.8333, 0.6667, 0.4268], ["N", 0.8333, 0.1667, 0.4268], ["Ga", 0.0, 0.5, 0.3843], ["Ga", 0.1667, 0.8333, 0.3843], ["Ga", 0.0, 0.0, 0.3843], ["Ga", 0.1667, 0.3333, 0.3843], ["Ga", 0.3333, 0.6667, 0.3843], ["Ga", 0.3333, 0.1667, 0.3843], ["Ga", 0.5, 0.5, 0.3843], ["Ga", 0.6667, 0.8333, 0.3843], ["Ga", 0.5, 0.0, 0.3843], ["Ga", 0.6667, 0.3333, 0.3843], ["Ga", 0.8333, 0.6667, 0.3843], ["Ga", 0.8333, 0.1667, 0.3843], ["N", 0.1667, 0.6667, 0.3703], ["N", 0.3333, 1.0, 0.3703], ["N", 0.1667, 0.1667, 0.3703], ["N", 0.3333, 0.5, 0.3703], ["N", 0.5, 0.8333, 0.3703], ["N", 0.5, 0.3333, 0.3703], ["N", 0.6667, 0.6667, 0.3703], ["N", 0.8333, 1.0, 0.3703], ["N", 0.6667, 0.1667, 0.3703], ["N", 0.8333, 0.5, 0.3703], ["N", 0.0, 0.8333, 0.3703], ["N", 1.0, 0.3333, 0.3703], ["H", 0.3333, 1.0, 0.3481], ["H", 0.1667, 0.1667, 0.3481], ["H", 0.3333, 0.5, 0.3481], ["H", 0.5, 0.8333, 0.3481], ["H", 0.6667, 0.6667, 0.3481], ["H", 0.6667, 0.1667, 0.3481], ["H", 0.8333, 0.5, 0.3481], ["H", 0.0, 0.8333, 0.3481], ["H", 1.0, 0.3333, 0.3481], ["Ga", 0.997, 0.4894, 0.9993], ["Ga", 0.166, 0.8242, 0.9975], ["Ga", 0.0054, 0.9996, 0.0029], ["Ga", 0.1721, 0.3364, 0.9982], ["Ga", 0.3329, 0.6621, 0.0029], ["Ga", 0.3313, 0.1649, 0.0026], ["Ga", 0.5031, 0.502, 0.0002], ["Ga", 0.6685, 0.8285, 0.0003], ["Ga", 0.4987, 0.9957, 0.997], ["Ga", 0.6694, 0.3321, 0.0003], ["Ga", 0.835, 0.6632, 0.0027], ["Ga", 0.8353, 0.159, 0.9992], ["N", 0.1629, 0.6604, 0.0139], ["N", 0.3298, 0.994, 0.0129], ["N", 0.1686, 0.1697, 0.0148], ["N", 0.3351, 0.4969, 0.0147], ["N", 0.5029, 0.8328, 0.0133], ["N", 0.5005, 0.333, 0.0139], ["N", 0.6688, 0.6646, 0.015], ["N", 0.8344, 0.995, 0.0144], ["N", 0.6678, 0.161, 0.0123], ["N", 0.8342, 0.4954, 0.0148], ["N", 0.0054, 0.8311, 0.0136], ["N", 0.0012, 0.326, 0.0136], ["Ga", 0.1653, 0.666, 0.0564], ["Ga", 0.3325, 0.9981, 0.056], ["Ga", 0.1672, 0.1683, 0.057], ["Ga", 0.3332, 0.4989, 0.0568], ["Ga", 0.5011, 0.8344, 0.0562], ["Ga", 0.5005, 0.3339, 0.0566], ["Ga", 0.6665, 0.6664, 0.0571], ["Ga", 0.8331, 0.9997, 0.0568], ["Ga", 0.6668, 0.1653, 0.0557], ["Ga", 0.8335, 0.4987, 0.0568], ["Ga", 0.0016, 0.8329, 0.0567], ["Ga", 0.0003, 0.3323, 0.056], ["N", 0.0, 0.5, 0.0704], ["N", 0.1667, 0.8333, 0.0704], ["N", 0.0, 0.0, 0.0704], ["N", 0.1667, 0.3333, 0.0704], ["N", 0.3333, 0.6667, 0.0704], ["N", 0.3333, 0.1667, 0.0704], ["N", 0.5, 0.5, 0.0704], ["N", 0.6667, 0.8333, 0.0704], ["N", 0.5, 0.0, 0.0704], ["N", 0.6667, 0.3333, 0.0704], ["N", 0.8333, 0.6667, 0.0704], ["N", 0.8333, 0.1667, 0.0704], ["Ga", 0.0, 0.5, 0.113], ["Ga", 0.1667, 0.8333, 0.113], ["Ga", 0.0, 0.0, 0.113], ["Ga", 0.1667, 0.3333, 0.113], ["Ga", 0.3333, 0.6667, 0.113], ["Ga", 0.3333, 0.1667, 0.113], ["Ga", 0.5, 0.5, 0.113], ["Ga", 0.6667, 0.8333, 0.113], ["Ga", 0.5, 0.0, 0.113], ["Ga", 0.6667, 0.3333, 0.113], ["Ga", 0.8333, 0.6667, 0.113], ["Ga", 0.8333, 0.1667, 0.113], ["N", 0.1667, 0.6667, 0.1269], ["N", 0.3333, 1.0, 0.1269], ["N", 0.1667, 0.1667, 0.1269], ["N", 0.3333, 0.5, 0.1269], ["N", 0.5, 0.8333, 0.1269], ["N", 0.5, 0.3333, 0.1269], ["N", 0.6667, 0.6667, 0.1269], ["N", 0.8333, 1.0, 0.1269], ["N", 0.6667, 0.1667, 0.1269], ["N", 0.8333, 0.5, 0.1269], ["N", 0.0, 0.8333, 0.1269], ["N", 1.0, 0.3333, 0.1269], ["Ga", 0.1667, 0.6667, 0.1694], ["Ga", 0.3333, 1.0, 0.1694], ["Ga", 0.1667, 0.1667, 0.1694], ["Ga", 0.3333, 0.5, 0.1694], ["Ga", 0.5, 0.8333, 0.1694], ["Ga", 0.5, 0.3333, 0.1694], ["Ga", 0.6667, 0.6667, 0.1694], ["Ga", 0.8333, 1.0, 0.1694], ["Ga", 0.6667, 0.1667, 0.1694], ["Ga", 0.8333, 0.5, 0.1694], ["Ga", 0.0, 0.8333, 0.1694], ["Ga", 1.0, 0.3333, 0.1694], ["N", 0.0, 0.5, 0.1834], ["N", 0.1667, 0.8333, 0.1834], ["N", 0.0, 0.0, 0.1834], ["N", 0.1667, 0.3333, 0.1834], ["N", 0.3333, 0.6667, 0.1834], ["N", 0.3333, 0.1667, 0.1834], ["N", 0.5, 0.5, 0.1834], ["N", 0.6667, 0.8333, 0.1834], ["N", 0.5, 0.0, 0.1834], ["N", 0.6667, 0.3333, 0.1834], ["N", 0.8333, 0.6667, 0.1834], ["N", 0.8333, 0.1667, 0.1834], ["Ga", 0.0, 0.5, 0.2259], ["Ga", 0.1667, 0.8333, 0.2259], ["Ga", 0.0, 0.0, 0.2259], ["Ga", 0.1667, 0.3333, 0.2259], ["Ga", 0.3333, 0.6667, 0.2259], ["Ga", 0.3333, 0.1667, 0.2259], ["Ga", 0.5, 0.5, 0.2259], ["Ga", 0.6667, 0.8333, 0.2259], ["Ga", 0.5, 0.0, 0.2259], ["Ga", 0.6667, 0.3333, 0.2259], ["Ga", 0.8333, 0.6667, 0.2259], ["Ga", 0.8333, 0.1667, 0.2259], ["N", 0.1667, 0.6667, 0.2398], ["N", 0.3333, 1.0, 0.2398], ["N", 0.1667, 0.1667, 0.2398], ["N", 0.3333, 0.5, 0.2398], ["N", 0.5, 0.8333, 0.2398], ["N", 0.5, 0.3333, 0.2398], ["N", 0.6667, 0.6667, 0.2398], ["N", 0.8333, 1.0, 0.2398], ["N", 0.6667, 0.1667, 0.2398], ["N", 0.8333, 0.5, 0.2398], ["N", 0.0, 0.8333, 0.2398], ["N", 1.0, 0.3333, 0.2398], ["H", 0.3333, 1.0, 0.262], ["H", 0.1667, 0.1667, 0.262], ["H", 0.3333, 0.5, 0.262], ["H", 0.5, 0.8333, 0.262], ["H", 0.6667, 0.6667, 0.262], ["H", 0.6667, 0.1667, 0.262], ["H", 0.8333, 0.5, 0.262], ["H", 0.0, 0.8333, 0.262], ["H", 1.0, 0.3333, 0.262], ["O", 0.6483, 0.8583, 0.8759], ["N", 0.4706, 0.1786, 0.699], ["O", 0.3151, 0.292, 0.7985], ["O", 0.9298, 0.8675, 0.7155], ["Al", 0.6743, 0.0192, 0.6646], ["O", 0.1029, 0.132, 0.9093], ["N", 0.2708, 0.56, 0.8023], ["O", 0.6242, 0.4594, 0.7027], ["Al", 0.3069, 0.8252, 0.7425], ["O", 0.3524, 0.3503, 0.7031], ["O", 0.2548, 0.4578, 0.8959], ["O", 0.3037, 0.8395, 0.7032], ["O", 0.7095, 0.8337, 0.9604], ["O", 0.1921, 0.0389, 0.6929], ["Al", 0.3891, 0.0829, 0.8765], ["Hf", 0.2029, 0.3825, 0.7771], ["Hf", 0.8198, 0.5021, 0.6724], ["Hf", 0.5224, 0.6838, 0.6684], ["Al", 0.601, 0.8557, 0.7292], ["Al", 0.3377, 0.8086, 0.9444], ["Hf", 0.4227, 0.7801, 0.8088], ["O", 0.676, 0.5024, 0.8602], ["Al", 0.1491, 0.1559, 0.6653], ["O", 0.7579, 0.9631, 0.7525], ["Hf", 0.1812, 0.6678, 0.675], ["O", 0.1709, 0.4269, 0.7369], ["O", 0.3271, 0.6602, 0.9629], ["N", 0.0608, 0.3713, 0.8519], ["Hf", 0.764, 0.9141, 0.8419], ["O", 0.4675, 0.8415, 0.7553], ["Hf", 0.3568, 0.0055, 0.6742], ["O", 0.2507, 0.7918, 0.7964], ["O", 0.6399, 0.3188, 0.961], ["Al", 0.1785, 0.2995, 0.7167], ["N", 0.9604, 0.6112, 0.8055], ["Hf", 0.6688, 0.0636, 0.7825], ["O", 0.793, 0.3563, 0.8675], ["O", 0.6442, 0.1343, 0.7465], ["O", 0.1593, 0.7766, 0.9544], ["Al", 0.0031, 0.3148, 0.668], ["O", 0.4506, 0.2242, 0.9033], ["O", 0.0208, 0.9963, 0.6495], ["Al", 0.3228, 0.9749, 0.7957], ["O", 0.7734, 0.7406, 0.8244], ["O", 0.3163, 0.1702, 0.9605], ["Al", 0.8617, 0.977, 0.9455], ["O", 0.9789, 0.2858, 0.9065], ["O", 0.4373, 0.48, 0.7585], ["N", 0.7745, 0.2703, 0.805], ["O", 0.4976, 0.4985, 0.6523], ["N", 0.173, 0.8327, 0.6531], ["N", 0.3761, 0.7247, 0.8507], ["Hf", 0.6985, 0.6624, 0.9338], ["Hf", 0.6418, 0.1826, 0.8418], ["O", 0.7917, 0.5717, 0.9129], ["Al", 0.8401, 0.5502, 0.877], ["O", 0.3301, 0.1934, 0.6504], ["O", 0.9956, 0.5519, 0.8967], ["O", 0.0962, 0.4677, 0.6918], ["Al", 0.5012, 0.5081, 0.722], ["Al", 0.1668, 0.1711, 0.9454], ["O", 0.7939, 0.1112, 0.8404], ["O", 0.8662, 0.139, 0.9578], ["N", 0.8423, 0.6802, 0.6537], ["N", 0.9701, 0.4516, 0.9587], ["Al", 0.48, 0.8392, 0.8802], ["Hf", 0.4683, 0.3872, 0.8743], ["O", 0.5162, 0.5465, 0.9605], ["O", 0.4879, 0.2691, 0.7546], ["Al", 0.4882, 0.339, 0.6734], ["O", 0.8582, 0.8623, 0.9165], ["Hf", 0.9804, 0.7955, 0.8191], ["N", 0.9822, 0.9931, 0.8493], ["Al", 0.8114, 0.4475, 0.7908], ["Al", 0.9972, 0.3118, 0.9446], ["O", 0.8135, 0.4438, 0.7521], ["Al", 0.1182, 0.6094, 0.7894], ["Hf", 0.0255, 0.9266, 0.8862], ["O", 0.6359, 0.8774, 0.8068], ["O", 0.521, 0.0216, 0.6494], ["Hf", 0.6493, 0.2888, 0.7262], ["O", 0.048, 0.2018, 0.6917], ["O", 0.1487, 0.6646, 0.7489], ["O", 0.6656, 0.8648, 0.648], ["O", 0.8281, 0.3557, 0.7017], ["N", 0.4602, 0.986, 0.9563], ["O", 0.3956, 0.7525, 0.9136], ["N", 0.3423, 0.6695, 0.6531], ["Al", 0.9586, 0.3916, 0.8804], ["O", 0.994, 0.6444, 0.6977], ["O", 0.6436, 0.459, 0.7991], ["Hf", 0.1615, 0.1483, 0.8262], ["O", 0.9739, 0.8993, 0.7836], ["O", 0.5219, 0.5436, 0.907], ["O", 0.2966, 0.9764, 0.7561], ["O", 0.4811, 0.2205, 0.85], ["O", 0.0249, 0.4257, 0.7764], ["O", 0.4758, 0.5201, 0.8398], ["Hf", 0.4823, 0.1699, 0.9426], ["Hf", 0.9709, 0.6066, 0.9379], ["N", 0.4996, 0.0238, 0.8082], ["N", 0.1503, 0.1698, 0.7454], ["Hf", 0.2839, 0.5151, 0.8462], ["O", 0.2204, 0.9666, 0.8865], ["O", 0.6257, 0.959, 0.6987], ["N", 0.18, 0.3421, 0.9552], ["O", 0.641, 0.3545, 0.6506], ["O", 0.2027, 0.9901, 0.8183], ["O", 0.8406, 0.6573, 0.9626], ["Hf", 0.358, 0.5408, 0.9326], ["Al", 0.9357, 0.2715, 0.8219], ["O", 0.134, 0.2987, 0.646], ["Hf", 0.9514, 0.9837, 0.7487], ["Hf", 0.9995, 0.833, 0.6781], ["Al", 0.1227, 0.2791, 0.8855], ["O", 0.8329, 0.1728, 0.652], ["O", 0.9736, 0.4777, 0.6487], ["Hf", 0.31, 0.136, 0.7312], ["Hf", 0.0039, 0.478, 0.732], ["Al", 0.4788, 0.3777, 0.7809], ["O", 0.5078, 0.0175, 0.8756], ["Al", 0.6466, 0.5674, 0.8282], ["N", 0.2584, 0.2769, 0.8601], ["N", 0.5416, 0.6816, 0.7112], ["O", 0.951, 0.7351, 0.8656], ["O", 0.0443, 0.2171, 0.8023], ["O", 0.0245, 0.0206, 0.9624]]}, "structure_after_r2scan": {"lattice_angstrom": [[9.567, 5.524, 0.0], [-9.567, 5.524, 0.0], [0.0, 0.0, 45.982]], "sites_fractional": [["Ga", 0.9957, 0.5048, 0.608], ["Ga", 0.1667, 0.8341, 0.613], ["Ga", 0.0021, 0.9988, 0.6096], ["Ga", 0.1658, 0.3333, 0.6081], ["Ga", 0.3326, 0.6674, 0.6117], ["Ga", 0.3321, 0.1719, 0.6096], ["Ga", 0.4975, 0.498, 0.6109], ["Ga", 0.6682, 0.8404, 0.6084], ["Ga", 0.4992, 0.0029, 0.6079], ["Ga", 0.662, 0.3356, 0.6101], ["Ga", 0.833, 0.672, 0.6132], ["Ga", 0.8353, 0.1717, 0.6103], ["N", 0.1676, 0.6692, 0.5964], ["N", 0.3317, 0.0034, 0.5969], ["N", 0.1654, 0.166, 0.595], ["N", 0.3333, 0.5008, 0.5963], ["N", 0.4985, 0.8353, 0.5956], ["N", 0.498, 0.3352, 0.5956], ["N", 0.6646, 0.6694, 0.5975], ["N", 0.8372, 0.0057, 0.5966], ["N", 0.6691, 0.1716, 0.5964], ["N", 0.8272, 0.5028, 0.5961], ["N", 0.0005, 0.8323, 0.5964], ["N", 0.9984, 0.3369, 0.5961], ["Ga", 0.1676, 0.6679, 0.5541], ["Ga", 0.3319, 0.9999, 0.5542], ["Ga", 0.1666, 0.1661, 0.5532], ["Ga", 0.3339, 0.5007, 0.554], ["Ga", 0.4991, 0.8328, 0.5535], ["Ga", 0.4997, 0.3337, 0.5535], ["Ga", 0.6669, 0.6665, 0.5545], ["Ga", 0.8345, 0.0011, 0.5537], ["Ga", 0.6675, 0.168, 0.5537], ["Ga", 0.8321, 0.5009, 0.5539], ["Ga", 0.0002, 0.8323, 0.5543], ["Ga", 0.9996, 0.3337, 0.5535], ["N", 0.0, 0.5, 0.5398], ["N", 0.1667, 0.8333, 0.5398], ["N", 0.0, 0.0, 0.5398], ["N", 0.1667, 0.3333, 0.5398], ["N", 0.3333, 0.6667, 0.5398], ["N", 0.3333, 0.1667, 0.5398], ["N", 0.5, 0.5, 0.5398], ["N", 0.6667, 0.8333, 0.5398], ["N", 0.5, 0.0, 0.5398], ["N", 0.6667, 0.3333, 0.5398], ["N", 0.8333, 0.6667, 0.5398], ["N", 0.8333, 0.1667, 0.5398], ["Ga", 0.0, 0.5, 0.4972], ["Ga", 0.1667, 0.8333, 0.4972], ["Ga", 0.0, 0.0, 0.4972], ["Ga", 0.1667, 0.3333, 0.4972], ["Ga", 0.3333, 0.6667, 0.4972], ["Ga", 0.3333, 0.1667, 0.4972], ["Ga", 0.5, 0.5, 0.4972], ["Ga", 0.6667, 0.8333, 0.4972], ["Ga", 0.5, 0.0, 0.4972], ["Ga", 0.6667, 0.3333, 0.4972], ["Ga", 0.8333, 0.6667, 0.4972], ["Ga", 0.8333, 0.1667, 0.4972], ["N", 0.1667, 0.6667, 0.4833], ["N", 0.3333, 1.0, 0.4833], ["N", 0.1667, 0.1667, 0.4833], ["N", 0.3333, 0.5, 0.4833], ["N", 0.5, 0.8333, 0.4833], ["N", 0.5, 0.3333, 0.4833], ["N", 0.6667, 0.6667, 0.4833], ["N", 0.8333, 1.0, 0.4833], ["N", 0.6667, 0.1667, 0.4833], ["N", 0.8333, 0.5, 0.4833], ["N", 0.0, 0.8333, 0.4833], ["N", 1.0, 0.3333, 0.4833], ["Ga", 0.1667, 0.6667, 0.4407], ["Ga", 0.3333, 1.0, 0.4407], ["Ga", 0.1667, 0.1667, 0.4407], ["Ga", 0.3333, 0.5, 0.4407], ["Ga", 0.5, 0.8333, 0.4407], ["Ga", 0.5, 0.3333, 0.4407], ["Ga", 0.6667, 0.6667, 0.4407], ["Ga", 0.8333, 1.0, 0.4407], ["Ga", 0.6667, 0.1667, 0.4407], ["Ga", 0.8333, 0.5, 0.4407], ["Ga", 0.0, 0.8333, 0.4407], ["Ga", 1.0, 0.3333, 0.4407], ["N", 0.0, 0.5, 0.4268], ["N", 0.1667, 0.8333, 0.4268], ["N", 0.0, 0.0, 0.4268], ["N", 0.1667, 0.3333, 0.4268], ["N", 0.3333, 0.6667, 0.4268], ["N", 0.3333, 0.1667, 0.4268], ["N", 0.5, 0.5, 0.4268], ["N", 0.6667, 0.8333, 0.4268], ["N", 0.5, 0.0, 0.4268], ["N", 0.6667, 0.3333, 0.4268], ["N", 0.8333, 0.6667, 0.4268], ["N", 0.8333, 0.1667, 0.4268], ["Ga", 0.0, 0.5, 0.3843], ["Ga", 0.1667, 0.8333, 0.3843], ["Ga", 0.0, 0.0, 0.3843], ["Ga", 0.1667, 0.3333, 0.3843], ["Ga", 0.3333, 0.6667, 0.3843], ["Ga", 0.3333, 0.1667, 0.3843], ["Ga", 0.5, 0.5, 0.3843], ["Ga", 0.6667, 0.8333, 0.3843], ["Ga", 0.5, 0.0, 0.3843], ["Ga", 0.6667, 0.3333, 0.3843], ["Ga", 0.8333, 0.6667, 0.3843], ["Ga", 0.8333, 0.1667, 0.3843], ["N", 0.1667, 0.6667, 0.3703], ["N", 0.3333, 1.0, 0.3703], ["N", 0.1667, 0.1667, 0.3703], ["N", 0.3333, 0.5, 0.3703], ["N", 0.5, 0.8333, 0.3703], ["N", 0.5, 0.3333, 0.3703], ["N", 0.6667, 0.6667, 0.3703], ["N", 0.8333, 1.0, 0.3703], ["N", 0.6667, 0.1667, 0.3703], ["N", 0.8333, 0.5, 0.3703], ["N", 0.0, 0.8333, 0.3703], ["N", 1.0, 0.3333, 0.3703], ["H", 0.3333, 1.0, 0.3481], ["H", 0.1667, 0.1667, 0.3481], ["H", 0.3333, 0.5, 0.3481], ["H", 0.5, 0.8333, 0.3481], ["H", 0.6667, 0.6667, 0.3481], ["H", 0.6667, 0.1667, 0.3481], ["H", 0.8333, 0.5, 0.3481], ["H", 0.0, 0.8333, 0.3481], ["H", 1.0, 0.3333, 0.3481], ["Ga", 0.9971, 0.4915, 0.9989], ["Ga", 0.1666, 0.8261, 0.9974], ["Ga", 0.005, 0.0003, 0.0027], ["Ga", 0.1721, 0.3378, 0.998], ["Ga", 0.3328, 0.6634, 0.0028], ["Ga", 0.3314, 0.1657, 0.0021], ["Ga", 0.5029, 0.5033, 1.0], ["Ga", 0.6684, 0.8297, 0.0003], ["Ga", 0.4987, 0.9973, 0.997], ["Ga", 0.6687, 0.3329, 0.0003], ["Ga", 0.8346, 0.6643, 0.0025], ["Ga", 0.8356, 0.1605, 0.9992], ["N", 0.1632, 0.6621, 0.014], ["N", 0.33, 0.9956, 0.0131], ["N", 0.1688, 0.1704, 0.0147], ["N", 0.3354, 0.4985, 0.0147], ["N", 0.5029, 0.8339, 0.0134], ["N", 0.5001, 0.334, 0.0138], ["N", 0.669, 0.6658, 0.015], ["N", 0.8348, 0.9965, 0.0145], ["N", 0.6683, 0.1625, 0.0124], ["N", 0.834, 0.4966, 0.0146], ["N", 0.0053, 0.8321, 0.0136], ["N", 0.0011, 0.3279, 0.0136], ["Ga", 0.1652, 0.6662, 0.0563], ["Ga", 0.3326, 0.9985, 0.0559], ["Ga", 0.1673, 0.1685, 0.0568], ["Ga", 0.3332, 0.4989, 0.0567], ["Ga", 0.501, 0.8345, 0.0561], ["Ga", 0.5003, 0.3341, 0.0564], ["Ga", 0.6666, 0.6666, 0.0569], ["Ga", 0.8331, 0.9999, 0.0567], ["Ga", 0.6668, 0.1655, 0.0555], ["Ga", 0.8336, 0.499, 0.0566], ["Ga", 0.0017, 0.8332, 0.0564], ["Ga", 0.0004, 0.3326, 0.0559], ["N", 0.0, 0.5, 0.0704], ["N", 0.1667, 0.8333, 0.0704], ["N", 0.0, 0.0, 0.0704], ["N", 0.1667, 0.3333, 0.0704], ["N", 0.3333, 0.6667, 0.0704], ["N", 0.3333, 0.1667, 0.0704], ["N", 0.5, 0.5, 0.0704], ["N", 0.6667, 0.8333, 0.0704], ["N", 0.5, 0.0, 0.0704], ["N", 0.6667, 0.3333, 0.0704], ["N", 0.8333, 0.6667, 0.0704], ["N", 0.8333, 0.1667, 0.0704], ["Ga", 0.0, 0.5, 0.113], ["Ga", 0.1667, 0.8333, 0.113], ["Ga", 0.0, 0.0, 0.113], ["Ga", 0.1667, 0.3333, 0.113], ["Ga", 0.3333, 0.6667, 0.113], ["Ga", 0.3333, 0.1667, 0.113], ["Ga", 0.5, 0.5, 0.113], ["Ga", 0.6667, 0.8333, 0.113], ["Ga", 0.5, 0.0, 0.113], ["Ga", 0.6667, 0.3333, 0.113], ["Ga", 0.8333, 0.6667, 0.113], ["Ga", 0.8333, 0.1667, 0.113], ["N", 0.1667, 0.6667, 0.1269], ["N", 0.3333, 1.0, 0.1269], ["N", 0.1667, 0.1667, 0.1269], ["N", 0.3333, 0.5, 0.1269], ["N", 0.5, 0.8333, 0.1269], ["N", 0.5, 0.3333, 0.1269], ["N", 0.6667, 0.6667, 0.1269], ["N", 0.8333, 1.0, 0.1269], ["N", 0.6667, 0.1667, 0.1269], ["N", 0.8333, 0.5, 0.1269], ["N", 0.0, 0.8333, 0.1269], ["N", 1.0, 0.3333, 0.1269], ["Ga", 0.1667, 0.6667, 0.1694], ["Ga", 0.3333, 1.0, 0.1694], ["Ga", 0.1667, 0.1667, 0.1694], ["Ga", 0.3333, 0.5, 0.1694], ["Ga", 0.5, 0.8333, 0.1694], ["Ga", 0.5, 0.3333, 0.1694], ["Ga", 0.6667, 0.6667, 0.1694], ["Ga", 0.8333, 1.0, 0.1694], ["Ga", 0.6667, 0.1667, 0.1694], ["Ga", 0.8333, 0.5, 0.1694], ["Ga", 0.0, 0.8333, 0.1694], ["Ga", 1.0, 0.3333, 0.1694], ["N", 0.0, 0.5, 0.1834], ["N", 0.1667, 0.8333, 0.1834], ["N", 0.0, 0.0, 0.1834], ["N", 0.1667, 0.3333, 0.1834], ["N", 0.3333, 0.6667, 0.1834], ["N", 0.3333, 0.1667, 0.1834], ["N", 0.5, 0.5, 0.1834], ["N", 0.6667, 0.8333, 0.1834], ["N", 0.5, 0.0, 0.1834], ["N", 0.6667, 0.3333, 0.1834], ["N", 0.8333, 0.6667, 0.1834], ["N", 0.8333, 0.1667, 0.1834], ["Ga", 0.0, 0.5, 0.2259], ["Ga", 0.1667, 0.8333, 0.2259], ["Ga", 0.0, 0.0, 0.2259], ["Ga", 0.1667, 0.3333, 0.2259], ["Ga", 0.3333, 0.6667, 0.2259], ["Ga", 0.3333, 0.1667, 0.2259], ["Ga", 0.5, 0.5, 0.2259], ["Ga", 0.6667, 0.8333, 0.2259], ["Ga", 0.5, 0.0, 0.2259], ["Ga", 0.6667, 0.3333, 0.2259], ["Ga", 0.8333, 0.6667, 0.2259], ["Ga", 0.8333, 0.1667, 0.2259], ["N", 0.1667, 0.6667, 0.2398], ["N", 0.3333, 1.0, 0.2398], ["N", 0.1667, 0.1667, 0.2398], ["N", 0.3333, 0.5, 0.2398], ["N", 0.5, 0.8333, 0.2398], ["N", 0.5, 0.3333, 0.2398], ["N", 0.6667, 0.6667, 0.2398], ["N", 0.8333, 1.0, 0.2398], ["N", 0.6667, 0.1667, 0.2398], ["N", 0.8333, 0.5, 0.2398], ["N", 0.0, 0.8333, 0.2398], ["N", 1.0, 0.3333, 0.2398], ["H", 0.3333, 1.0, 0.262], ["H", 0.1667, 0.1667, 0.262], ["H", 0.3333, 0.5, 0.262], ["H", 0.5, 0.8333, 0.262], ["H", 0.6667, 0.6667, 0.262], ["H", 0.6667, 0.1667, 0.262], ["H", 0.8333, 0.5, 0.262], ["H", 0.0, 0.8333, 0.262], ["H", 1.0, 0.3333, 0.262], ["O", 0.6511, 0.8762, 0.8757], ["N", 0.4677, 0.1722, 0.699], ["O", 0.3117, 0.2989, 0.7996], ["O", 0.9285, 0.8591, 0.715], ["Al", 0.6656, 0.0154, 0.665], ["O", 0.0985, 0.1355, 0.9098], ["N", 0.2695, 0.5642, 0.8031], ["O", 0.6079, 0.4524, 0.7026], ["Al", 0.2859, 0.8078, 0.7456], ["O", 0.3314, 0.3396, 0.7043], ["O", 0.247, 0.4621, 0.8969], ["O", 0.285, 0.8088, 0.7061], ["O", 0.7094, 0.8372, 0.9608], ["O", 0.1967, 0.0303, 0.6928], ["Al", 0.385, 0.0867, 0.8765], ["Hf", 0.1944, 0.3831, 0.7787], ["Hf", 0.8144, 0.5017, 0.6725], ["Hf", 0.5196, 0.6778, 0.6678], ["Al", 0.5803, 0.8525, 0.729], ["Al", 0.3382, 0.8114, 0.9443], ["Hf", 0.4191, 0.7827, 0.8083], ["O", 0.6747, 0.5031, 0.859], ["Al", 0.1593, 0.151, 0.6666], ["O", 0.7455, 0.956, 0.7488], ["Hf", 0.1697, 0.6491, 0.6738], ["O", 0.1185, 0.3918, 0.7392], ["O", 0.3276, 0.6642, 0.963], ["N", 0.0559, 0.3749, 0.8516], ["Hf", 0.7618, 0.9219, 0.8412], ["O", 0.4496, 0.8273, 0.7559], ["Hf", 0.3724, 0.9803, 0.6794], ["O", 0.2422, 0.7906, 0.7959], ["O", 0.6365, 0.319, 0.9612], ["Al", 0.1579, 0.2831, 0.719], ["N", 0.9499, 0.6139, 0.8067], ["Hf", 0.6664, 0.0702, 0.7859], ["O", 0.7879, 0.3568, 0.8696], ["O", 0.6419, 0.1346, 0.7484], ["O", 0.1592, 0.7794, 0.9547], ["Al", 0.0002, 0.2867, 0.6698], ["O", 0.4455, 0.2278, 0.9033], ["O", 0.0291, 0.9943, 0.6494], ["Al", 0.3144, 0.9738, 0.7956], ["O", 0.769, 0.7472, 0.8258], ["O", 0.3157, 0.1698, 0.9604], ["Al", 0.8607, 0.9804, 0.9454], ["O", 0.9755, 0.2888, 0.9066], ["O", 0.4163, 0.4739, 0.7571], ["N", 0.7566, 0.2827, 0.806], ["O", 0.4959, 0.4946, 0.6522], ["N", 0.1821, 0.8303, 0.6542], ["N", 0.3748, 0.73, 0.8507], ["Hf", 0.6969, 0.6651, 0.9336], ["Hf", 0.6428, 0.1948, 0.843], ["O", 0.7881, 0.5734, 0.9129], ["Al", 0.8378, 0.5551, 0.8768], ["O", 0.3322, 0.203, 0.65], ["O", 0.9948, 0.5575, 0.8965], ["O", 0.0787, 0.4452, 0.6905], ["Al", 0.483, 0.5001, 0.7209], ["Al", 0.1661, 0.1729, 0.9454], ["O", 0.7879, 0.1148, 0.8331], ["O", 0.866, 0.1421, 0.958], ["N", 0.8432, 0.683, 0.6542], ["N", 0.9721, 0.4574, 0.9584], ["Al", 0.4789, 0.8461, 0.88], ["Hf", 0.4656, 0.3893, 0.8738], ["O", 0.5154, 0.5488, 0.9607], ["O", 0.4774, 0.2679, 0.7551], ["Al", 0.4861, 0.3286, 0.6729], ["O", 0.8544, 0.8648, 0.9168], ["Hf", 0.9757, 0.7995, 0.8192], ["N", 0.9784, 0.0007, 0.8501], ["Al", 0.7968, 0.4568, 0.7913], ["Al", 0.9971, 0.3154, 0.9444], ["O", 0.8088, 0.4453, 0.7527], ["Al", 0.1071, 0.6061, 0.7922], ["Hf", 0.0204, 0.9302, 0.8864], ["O", 0.6307, 0.8767, 0.8058], ["O", 0.5208, 0.0213, 0.6481], ["Hf", 0.6371, 0.2823, 0.7276], ["O", 0.0403, 0.1787, 0.6923], ["O", 0.1302, 0.6457, 0.7518], ["O", 0.6637, 0.8651, 0.6491], ["O", 0.8117, 0.3519, 0.7018], ["N", 0.4597, 0.9888, 0.9566], ["O", 0.3961, 0.7564, 0.9135], ["N", 0.339, 0.6635, 0.6528], ["Al", 0.9571, 0.3957, 0.8805], ["O", 0.9893, 0.6324, 0.6994], ["O", 0.6347, 0.4739, 0.7974], ["Hf", 0.1583, 0.1536, 0.8269], ["O", 0.9537, 0.8864, 0.7828], ["O", 0.5195, 0.5466, 0.9069], ["O", 0.288, 0.9699, 0.7557], ["O", 0.4748, 0.2225, 0.8497], ["O", 0.0166, 0.4173, 0.7861], ["O", 0.473, 0.5258, 0.8407], ["Hf", 0.4828, 0.1715, 0.9418], ["Hf", 0.9704, 0.611, 0.9373], ["N", 0.4909, 0.0217, 0.8084], ["N", 0.1389, 0.1545, 0.7465], ["Hf", 0.2805, 0.5202, 0.8468], ["O", 0.2154, 0.972, 0.8859], ["O", 0.5798, 0.9529, 0.6977], ["N", 0.179, 0.3438, 0.9555], ["O", 0.6416, 0.3528, 0.6502], ["O", 0.1919, 0.9904, 0.8171], ["O", 0.8402, 0.6597, 0.9625], ["Hf", 0.3576, 0.546, 0.932], ["Al", 0.9395, 0.2951, 0.8181], ["O", 0.131, 0.2882, 0.6466], ["Hf", 0.9363, 0.9715, 0.7479], ["Hf", 0.006, 0.8337, 0.6781], ["Al", 0.1185, 0.2825, 0.8855], ["O", 0.829, 0.1677, 0.653], ["O", 0.9766, 0.5048, 0.648], ["Hf", 0.2998, 0.1295, 0.7314], ["Hf", 0.9845, 0.4749, 0.7305], ["Al", 0.4686, 0.3816, 0.7802], ["O", 0.5033, 0.0224, 0.8768], ["Al", 0.6417, 0.5747, 0.8283], ["N", 0.2565, 0.2842, 0.8608], ["N", 0.5297, 0.6786, 0.7104], ["O", 0.9464, 0.7397, 0.8662], ["O", 0.0424, 0.2163, 0.8032], ["O", 0.023, 0.022, 0.9624]]}, "definitions": "The barrier for holes is the channel's valence edge less the insulator's, and that for electrons is the insulator's conduction edge less the channel's. By our own rule, the glass's valence edge passes over one filled level for every 20 anions, which in oxides usually puts it 0.2 to 0.7 eV under the highest, and with nitrogen can put it further. Its conduction edge passes over up to as many empty levels that are spread over fewer than ten atoms.", "run_times": ["r²SCAN and HSE06 on the channel's crystal (4 atoms): 11 s on 16 vCPUs (Intel Xeon).", "melt, quench and vibrations of the glass with PET-MAD, 6 runs (114 atoms): 3,104 to 4,281 s each on 4 vCPUs (AMD EPYC).", "r²SCAN relaxation of the glass in the DFT code, 6 runs (114 atoms): 205 to 747 s each on 16 vCPUs (Intel Xeon).", "levels of the glass in the DFT code, once with HSE06 and twice with dielectric-dependent PBE0, 6 runs (114 atoms): 409 to 640 s each on 16 vCPUs (AMD EPYC).", "melt and quench of the insulator on the channel with PET-MAD, 10 runs (295 atoms): 1,463 to 2,541 s each on 16 vCPUs (AMD EPYC).", "r²SCAN relaxation of the stack in the DFT code, 10 runs (385 atoms): 346 to 1,913 s each on 16 vCPUs (AMD EPYC, Intel Xeon)."]}